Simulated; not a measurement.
{"formula": "Mg2SnS4", "space_group": "P4_122", "property": "spin–orbit splittings at the band edges", "method": {"name": "r²SCAN with spin–orbit coupling", "program": "dft", "known_error": "In our tests on 11 semiconductors with no atom heavier than tellurium, r²SCAN's split-off energies were typically 5% under the measured ones (in Carrier and Wei, arXiv:cond-mat/0403409), while its gaps are usually too narrow, and its spin splittings have had only one test against measurement (Sakano et al., arXiv:1205.3005)."}, "notes": ["The bands, and so the gap, were made self-consistent with spin–orbit coupling, with no atom moved.", "Coordinates of k are in the reciprocal axes of the conventional cell.", "The remaining notes are on the crystal's structure and ground state.", "The gap in r²SCAN is typically 20 to 30% too narrow, by our tests."], "values": {"r²SCAN_gap_without_the_coupling_eV": 1.91, "r²SCAN_gap_with_the_coupling_eV": 1.91, "valence_top_at": "X", "conduction_bottom_at": "near k = (0, 0, 0.08)", "valence_spin_splitting_meV": 0, "valence_spin_splitting_coefficient_α_eV_Å": "under 0.05", "conduction_spin_splitting_meV": 3}, "measured": ["Measured on Mg2SnS4 (orthorhombic, Pnma): band gap 2.05 eV (approximate)."], "structure": {"cell": {"a": 7.545, "c": 10.619}, "sites": [["Mg", "4a", 0, 0.2401, 0], ["Mg", "4c", 0.2529, 0.2529, 0.375], ["Sn", "4b", 0.5, 0.236, 0], ["S", "8d", 0.0136, 0.252, 0.7554], ["S", "8d", 0.253, 0.4789, 0.9913]], "relaxed_in": "r²SCAN", "starting_structure": "a calculated one from the Alexandria database"}, "ground_state": {"method": "r²SCAN", "program": "dft", "energy_above_hull_meV_per_atom": 12, "magnetic_order": "none"}, "notes_on_the_results": {"notes": ["Without the coupling, neither edge is a threefold level that lies clear of the other bands, so no split-off energy is given.", "Spins at the valence edge: the band's two branches lie within 1 meV of each other. Near X they have no splitting that is linear in k, or one with a coefficient under 0.05 eV Å. The fit gives about 0.014, which is too small to be resolved here.", "Spins at the conduction edge: the band's two branches lie 2.9 meV apart. The edge lies 0.049 Å⁻¹ from Γ, where time reversal makes them meet, and 18 meV lower than the band there. That is more than the splitting, so the edge has been moved by something else, and no linear coefficient describes it."]}, "run_times": {"this_property": ["r²SCAN+SOC single point with band energies (28 atoms, 3×3×3 k-mesh, with a search for the band edges over many further k-points): 2.1 min on 16 vCPUs (AMD EPYC)."]}}